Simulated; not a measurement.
{"formula": "CaPb2S3", "space_group": "Immm", "property": "refractive index and optical absorption", "method": {"name": "r²SCAN with spin–orbit coupling, by independent particles, with the shift that would give HSE06's gap without the coupling, and without excitons, local fields or phonons", "program": "dft", "known_error": "In our tests it missed 15 measured gaps of compounds of Tl, Pb or Bi by 0.4 eV on average, mostly too low, and eight refractive indices were 4% too high."}, "notes": ["Each transition is smeared by 0.1 eV, which limits how well an onset is placed.", "The remaining notes are on the crystal's structure and ground state.", "Without spin–orbit coupling, the gap in r²SCAN+rVV10 of a compound of Pb, Bi or Po can be far wider than the real one, as it is in PbTe and Bi₂Te₃.", "With spin–orbit coupling a gap in r²SCAN+rVV10 is usually too narrow, so it needn't be nearer the real one than the gap without."], "structure": {"cell": {"a": 4.127, "b": 5.865, "c": 12.502}, "sites": [["Ca", "2a", 0, 0, 0], ["Pb", "4i", 0, 0, 0.3329], ["S", "2d", 0.5, 0, 0.5], ["S", "4j", 0.5, 0, 0.1567]], "relaxed_in": "r²SCAN+rVV10", "starting_structure": "a calculated one from the Alexandria database"}, "values": {"refractive_index_at_long_wavelengths": 3.22, "electronic_permittivity": 10.4, "refractive_index_at_589_nm": 3.71, "refractive_index_at_589_nm_by_polarisation": {"along a": 3.59, "along b": 3.99, "along c": 3.64}, "birefringence_at_long_wavelengths": 0.386, "birefringence_at_589_nm": 0.4, "abbe_number": null, "onset_of_direct_absorption_at_1_per_μm_eV": 1.32, "onset_above_band_gap_eV": 0.07, "onset_of_direct_absorption_at_10_per_μm_eV": 1.88, "direct_absorption_at_589_nm_per_μm": 16, "efficiency_of_an_ideal_solar_cell_0.5_μm_thick_by_direct_absorption_percent": 30.5}, "ground_state": {"method": "r²SCAN+rVV10", "program": "dft", "energy_above_hull_meV_per_atom": 15, "magnetic_order": "none"}, "notes_on_the_results": {"notes": ["Every transition is moved up by 0.23 eV, which without the coupling would make the least direct gap 1.99 eV, as in HSE06. The coupling narrows r²SCAN's least direct gap by 0.73 eV, to 1.04 eV, which the shift makes 1.26 eV. It narrows r²SCAN's band gap by 0.48 eV, and the same change turns the 1.73 eV in HSE06 into 1.25 eV.", "Some polarisation reaches 1 per μm at 1.27 eV, and at 1.43 eV all of them do, a spread of 0.16 eV. By axis, it is first reached at 1.37 eV along a, 1.27 eV along b and 1.43 eV along c.", "Up to 8 eV, the mean ε₂, smoothed by 0.1 eV, has a peak of 15 at 3.5 eV.", "Light of 589 nm lies above the direct gap, so the index there is the real part of a complex one, which we haven't tested and which can change fast with the wavelength. The mean index doesn't rise from 656 nm to 486, where it is 3.90 and 3.73, so it has no Abbe number.", "Sunlight (AM1.5G) offers 37.5 mA/cm² above the band gap of 1.25 eV, of which a film 500 nm thick on a mirror, with no reflection at its front, absorbs 34.7. With only the radiative loss of a perfect absorber with that gap, a film's efficiency would be 30.5%.", "Without the coupling, by the same functional and shift, absorption would reach 1 per μm at 2.05 eV, which is 0.32 eV above its band gap of 1.73 eV; the spread between polarisations would be 0.36 eV; at 589 nm the absorption would be 1.5 per μm and the index 3.61; a film's efficiency would be 17.7%."]}, "run_times": {"this_property": ["r²SCAN single point, 2 runs (6 atoms): 7 s (64 k-points) and 7 s (243 k-points) on 4 vCPUs (Intel Xeon).", "r²SCAN single point with band energies, 4 runs (6 atoms, 64 k-points): from 5 s (bands at 11 k-points) to 10 s (bands at 80 k-points) on 4 vCPUs (Intel Xeon), summing to 30 s.", "HSE06 single point with band energies (6 atoms, 135 k-points, bands at 8 k-points): 13 s on 16 vCPUs (Intel Xeon).", "r²SCAN+SOC single point with band energies (6 atoms, 64 k-points, with a search for the band edges over many further k-points): 14 s on 16 vCPUs (Intel Xeon).", "r²SCAN+SOC single point with independent-particle optics (6 atoms, 135 k-points, 8,640-point k-mesh for the optics, 124 bands): 4.0 min on 16 vCPUs (Intel Xeon).", "r²SCAN single point with independent-particle optics (6 atoms, 135 k-points, 8,640-point k-mesh for the optics, 62 bands): 44 s on 16 vCPUs (Intel Xeon).", "r²SCAN single point with independent-particle optics (6 atoms, 120 k-points, 60-point k-mesh for the optics, 62 bands, k·p interpolation between the k-points): 34 s on 4 vCPUs (Intel Xeon).", "Together these used 89 vCPU-minutes."]}}